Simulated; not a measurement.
{"formula": "InSiS3", "space_group": "C2/m", "property": "lattice thermal conductivity", "of": {"temperature_K": 300}, "method": {"name": "the phonons' Boltzmann equation with three-phonon, four-phonon and isotope scattering, and wave-like tunnelling between branches, on forces from r²SCAN+rVV10", "program": "The DFT code, phono3py 4.13 and FourPhonon 1.3, with our own scripts for the force constants", "known_error": "In our test of r²SCAN+rVV10 near 300 K on 14 crystals of layers or chains, and none of molecules, it was typically a factor of 1.4 from the measured value, and mostly too high."}, "notes": ["The crystal is taken as perfectly ordered, and any mixing of its elements on one kind of site, as in a solid solution, would usually lower the conductivity, and greatly if their masses differ widely.", "The conductivity is a mean over directions, for the perfect lattice as it is at 0 K, whether or not that survives to this temperature.", "The force constants were fitted to the forces in 142 randomly displaced supercells, with Born charges found by perturbation theory with r²SCAN.", "Across weak bonds the value is the least sure: in three layered crystals, other random supercells moved it by 11 to 24%, and the ratio of the best direction to the worst by up to 37%.", "The strongest bonds set the cubic forces' share, which says little of a loosely held atom.", "The carriers' medians are weighted by the heat that each mode carries, and that of the free path needn't be the product of the other two. These medians follow whichever modes still carry the heat, so more scattering can raise them.", "The carriers' speed along a direction is only its part that way, and the figures that name no direction are of the mean.", "Branches are counted from the lowest at each wavevector.", "The phonons' mesh has 850 wavevectors, and a listed mode's share of the heat is that of all its equivalent wavevectors together. The modes nearest Γ also stand for the longer waves that the mesh misses, so their shares, and those of the lowest frequencies, depend on the mesh. The four-phonon rates are sampled at random, so the lifetime and share of a mode that is scattered mostly that way can be far off.", "Tunnelling between branches is in the conductivity, and is left out of the shares of the heat and of the medians.", "An element's sites are numbered in the order in which the structure lists them.", "Wavevectors q are in the reciprocal axes of the conventional cell.", "The remaining notes are on the crystal's structure and ground state.", "The gap in r²SCAN+rVV10 is typically 20 to 30% too narrow, by our tests."], "structure": {"cell": {"a": 11.987, "b": 3.532, "c": 10.344, "beta": 91.49}, "sites": [["In", "4i", 0.0937, 0, 0.082], ["Si", "4i", 0.3942, 0, 0.2956], ["S", "4i", 0.1464, 0, 0.5897], ["S", "4i", 0.3091, 0, 0.1141], ["S", "4i", 0.4303, 0, 0.7359]], "relaxed_in": "r²SCAN+rVV10", "starting_structure": "a calculated one from the Alexandria database"}, "values": {"conductivity_W_per_m_K": 2.8, "conductivity_by_axis_W_per_m_K": {"a": 1.4, "b": 6.1, "c": 0.92}, "isotopically_pure_conductivity_W_per_m_K": 2.8, "conductivity_in_100_nm_grains_W_per_m_K": 2.2, "conductivity_by_axis_within_one_100_nm_grain_W_per_m_K": {"a": 0.98, "b": 5.1, "c": 0.55}, "frequency_below_which_heat_is_carried_in_100_nm_grains_cm-1": {"50%": 94, "90%": 368}, "percent_of_heat_by_the_lowest_three_branches_in_100_nm_grains": 33, "lattice_thermal_diffusivity_mm2_per_s": 1.7, "isochoric_heat_capacity_MJ_per_m3_K": 1.64, "heat_carriers": {"median_free_path_nm": 8.3, "median_speed_km_per_s": 2.4, "median_lifetime_ps": 4.0, "percent_of_heat_capacity_that_carries_half_the_heat": 3.7}, "heat_carriers_along_the_best_direction": {"median_speed_km_per_s": 2.3, "median_lifetime_ps": 2.9, "percent_of_heat_capacity_that_carries_half_the_heat": 4.1}, "heat_carriers_along_the_worst_direction": {"median_speed_km_per_s": 1.6, "median_lifetime_ps": 29, "percent_of_heat_capacity_that_carries_half_the_heat": 0.07}, "frequency_below_which_heat_is_carried_cm-1": {"50%": 66, "90%": 242}, "percent_of_heat_by_frequency_cm-1": {"0 to 50": 44, "50 to 100": 18, "100 to 150": 15, "150 to 200": 9, "200 to 250": 4, "250 to 300": 1, "300 to 350": 0, "350 to 400": 1, "400 to 450": 3, "over 450": 4}, "percent_of_heat_by_branch": {"1": 12, "2": 16, "3": 17, "4": 9, "5": 5, "6": 3, "7 to 30": 37}, "modes_that_carry_the_most_heat": [{"branch": 2, "at": "q = (0, 0, 1/5)", "equivalent_wavevectors": 2, "frequency_cm-1": 15, "speed_km_per_s": 3.2, "lifetime_ps": 75, "percent_of_heat": 3.0}, {"branch": 3, "at": "q = (0, 1/17, 0)", "equivalent_wavevectors": 2, "frequency_cm-1": 32, "speed_km_per_s": 5.2, "lifetime_ps": 32, "percent_of_heat": 2.7}, {"branch": 3, "at": "q = (0, 1/17, 1/5)", "equivalent_wavevectors": 4, "frequency_cm-1": 35, "speed_km_per_s": 4.2, "lifetime_ps": 20, "percent_of_heat": 2.1}, {"branch": 2, "at": "q = (0, 1/17, 1/5)", "equivalent_wavevectors": 4, "frequency_cm-1": 20, "speed_km_per_s": 2.5, "lifetime_ps": 53, "percent_of_heat": 1.9}, {"branch": 3, "at": "q = (0, 0, 1/5)", "equivalent_wavevectors": 2, "frequency_cm-1": 19, "speed_km_per_s": 2.8, "lifetime_ps": 63, "percent_of_heat": 1.9}, {"branch": 3, "at": "q = (1/5, 1/17, 1/5)", "equivalent_wavevectors": 4, "frequency_cm-1": 36, "speed_km_per_s": 4.0, "lifetime_ps": 21, "percent_of_heat": 1.7}, {"branch": 1, "at": "q = (0, 1/17, 0)", "equivalent_wavevectors": 2, "frequency_cm-1": 11, "speed_km_per_s": 2.1, "lifetime_ps": 120, "percent_of_heat": 1.6}, {"branch": 3, "at": "q = (1/5, 1/17, 0)", "equivalent_wavevectors": 4, "frequency_cm-1": 34, "speed_km_per_s": 4.2, "lifetime_ps": 13, "percent_of_heat": 1.2}], "heat_capacity_weighted_anharmonic_linewidth_percent_of_frequency": 2.6, "cubic_forces_at_classical_thermal_displacements_percent_of_harmonic": 16, "four_phonon_percent_of_heat_carrying_phonons_scattering": 21, "tunnelling_percent_of_conductivity": 5}, "ground_state": {"method": "r²SCAN+rVV10", "program": "dft", "energy_above_hull_meV_per_atom": 61, "magnetic_order": "none"}, "notes_on_the_results": {"notes": ["The conductivity would be 35% higher without four-phonon scattering, and 7% lower in the relaxation-time approximation.", "Our own correction for the longest sound waves, which phono3py's mesh samples poorly, gives 10% of the conductivity.", "The grains' walls are taken to scatter every phonon. The conductivity in grains includes 0.14 W/(m K) of tunnelling, which was calculated again with the walls' scattering added to the modes' widths. The values by axis within one grain include tunnelling.", "Tunnelling isn't calculated again for the mean values without four-phonon scattering and with one isotope of each element, but is held at 0.14 W/(m K).", "By the fitted force constants, the lowest optical mode at Γ is 32 cm⁻¹, moving the atoms mostly along b, with 82% of its kinetic energy on In and 14% on S (11% on S3); and the lowest mode of the waves that double the cell, at q = (0, 0, 1/2), is 25 cm⁻¹, moving the atoms mostly along b, with 56% of its kinetic energy on In and 35% on S (13% on S3 and 12% on S2). Under 40 cm⁻¹ the fit can be off by tens of cm⁻¹, and can hide a weak instability. A mode can be low because its atoms are heavy, so these shares needn't show which atom is held most loosely.", "A separate calculation of its harmonic spectrum, by frozen waves, found no imaginary mode at its own wavevectors.", "The remaining notes are on the crystal's structure and ground state.", "The crystal lies 61 meV per atom above another structure of this formula, one built by analogy with a form of InSiTe₃, in space group P-31m."]}, "run_times": {"this_property": ["Drawing of randomly displaced supercells: 1 s on 4 vCPUs (AMD EPYC).", "r²SCAN+rVV10 single point, 140 runs: from 5 s (50 atoms, 6 k-points) to 31 s (50 atoms, 24 k-points) on 16 vCPUs, summing to 26 min.", "r²SCAN+rVV10 single point, 6 runs (30 atoms, 2×2×2 k-mesh): 15 to 18 s each on 4 vCPUs (Intel Xeon), summing to 99 s.", "r²SCAN DFPT permittivity and Born charges with their ground state (10 atoms, 80 k-points, further k-points of its own for the field's response): 11 s on 16 vCPUs (AMD EPYC).", "phono3py and FourPhonon, phonon Boltzmann transport with three-phonon scattering and randomly sampled four-phonon processes, after a fit of force constants to given forces (10 atoms, 850 three-phonon q-points): 5.6 min on 16 vCPUs (AMD EPYC).", "Together these used 8.7 vCPU-hours."]}}